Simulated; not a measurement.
{"formula": "CaAgO2", "space_group": "Cmme", "property": "plasma frequency and Fermi velocity", "method": {"name": "r²SCAN", "program": "The DFT code and BoltzTraP2 26.3.1", "known_error": "In our tests on 28 metals, its plasma frequencies missed the measured ones by 13% in the median and were mostly too high, most of all in the magnets Fe and FeSn, at 1.7 and 2.6 times the measured."}, "notes": ["The sums over the Fermi surface are at 300 K, without spin–orbit coupling. The plasma frequency is Drude's, unscreened. All electrons are taken to have one mean free path λ, which isn't calculated. Correlations that make electrons heavier are left out."], "caution": "Some of these results are doubtful; see the notes after them.", "structure": {"cell": {"a": 6.842, "b": 9.106, "c": 3.406}, "sites": [["Ag", "4e", 0.25, 0.25, 0], ["Ca", "4d", 0, 0, 0.5], ["O", "4a", 0.25, 0, 0], ["O", "4g", 0, 0.25, 0.3654]], "relaxed_in": "r²SCAN", "starting_structure": "a calculated one from the Materials Project"}, "values": {"plasma_frequency_eV": 2.81, "rms_fermi_velocity_1e5_m_per_s": 4.65, "resistivity_times_mean_free_path_1e-16_ohm_m2": 31.1, "lowest_plasma_frequency_eV": 1.23, "highest_plasma_frequency_eV": 4.43, "resistivity_times_mean_free_path_along_best_axis_1e-16_ohm_m2": 13.2, "resistivity_times_mean_free_path_along_worst_axis_1e-16_ohm_m2": 121}, "ground_state": {"method": "r²SCAN", "program": "dft", "energy_above_hull_meV_per_atom": 6, "magnetic_order": "none"}, "notes_on_the_results": {"notes": ["The plasma frequency is 4.43 eV along b, 1.58 along a and 1.23 along c, with a root mean square of 2.81. On their own k-mesh, these sums have 0.19 states per eV and atom at the Fermi level.", "The resistivity times λ is 13.2 × 10⁻¹⁶ Ω m² along b, 79.9 along a and 121 along c, with a harmonic mean of 31.1.", "A check of the slopes at some points suggests that the interpolation makes the plasma frequency about 6% too low.", "The remaining notes are on the crystal's structure and ground state.", "The crystal lies 6 meV per atom above another structure of this formula, one built by analogy with a form of SrAgO₂, in space group C2/m.", "By the formula's charges, there are holes on its Ag or its anions, which r²SCAN may spread too far. So the real crystal may have moments or a gap, as most other salts with such holes do in our calculations."]}, "run_times": {"this_property": ["r²SCAN single point with band energies (8 atoms, 384 k-points, bands at 126 k-points): 17 s on 4 vCPUs (AMD EPYC).", "r²SCAN single point with band energies, 22 runs (8 atoms, 384 k-points): from 10 s (bands at 320 k-points) to 27 s (bands at 1,822 k-points) on 16 vCPUs, summing to 6.8 min.", "BoltzTraP2, band interpolation and Boltzmann transport, 4 runs (8 atoms, 2 bands): from 4 s (126 irreducible k-points) to 27 s (2,200 irreducible k-points) on 4 vCPUs (AMD EPYC), summing to 40 s.", "BoltzTraP2, band interpolation and Boltzmann transport, 2 runs (8 atoms, 2 bands): 2.3 min (5,894 irreducible k-points) and 24 min (16,400 irreducible k-points) on 32 vCPUs.", "Together these used 16 vCPU-hours."]}}